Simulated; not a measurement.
{"formula": "Tl2SrV2O7", "space_group": "R32", "property": "refractive index and optical absorption", "method": {"name": "r²SCAN by independent particles, moved to HSE06's gap, without excitons, local fields, phonons or spin–orbit coupling", "program": "dft", "known_error": "In our tests on 54 crystals with direct gaps over 1.2 eV, it missed the refractive index measured below the gap by 3% on average, while Abbe numbers were about a quarter too high, and absorption near the edge was often only half the measured."}, "notes": ["If p, d or f levels of Tl form a band edge, spin–orbit coupling mixes them, which can brighten a weak or forbidden transition, though not one that parity forbids, and can shrink the spread between polarisations.", "The onsets share the error of HSE06's gap. In our tests on 25 oxides of early transition metals to which it gave 2 to 4 eV, HSE06 missed the measured gap, mostly an edge of absorption, by 0.4 eV on average, and was usually too wide.", "Coordinates of k are in the reciprocal axes of the conventional cell.", "The remaining notes are on the crystal's structure and ground state.", "In our tests on thirteen oxides of pentavalent V, the gap in r²SCAN was from 13% narrower than the measured one to 30% wider, and more often wider."], "caution": "Some of these results are doubtful; see the notes after them.", "structure": {"cell": {"a": 5.689, "c": 23.204}, "sites": [["Tl", "6c", 0, 0, 0.202], ["Sr", "3a", 0, 0, 0], ["V", "6c", 0, 0, 0.4222], ["O", "3b", 0, 0, 0.5], ["O", "18f", 0.0136, 0.289, 0.5998]], "relaxed_in": "r²SCAN", "starting_structure": "a calculated one from the Alexandria database"}, "values": {"refractive_index_at_long_wavelengths": 2.06, "electronic_permittivity": 4.25, "refractive_index_at_589_nm": 2.14, "refractive_index_at_589_nm_by_polarisation": {"across c": 2.2, "along c": 2.01}, "birefringence_at_long_wavelengths": 0.167, "birefringence_at_589_nm": 0.191, "abbe_number": 18, "onset_of_direct_absorption_at_1_per_μm_eV": 3.93, "onset_above_band_gap_eV": 0.51, "onset_of_direct_absorption_at_10_per_μm_eV": 4.24, "direct_absorption_at_589_nm_per_μm": 0, "efficiency_of_an_ideal_solar_cell_0.5_μm_thick_by_direct_absorption_percent": 0.3}, "ground_state": {"method": "r²SCAN", "program": "dft", "energy_above_hull_meV_per_atom": 40, "magnetic_order": "none"}, "notes_on_the_results": {"notes": ["Every transition is moved up by 0.77 eV, which makes the least direct gap 3.54 eV, as in HSE06. The band gap in HSE06 is 3.43 eV, and without phonons nothing is absorbed between the two.", "The transition across r²SCAN's least direct gap, at a point near k = (0, 0, 0.25), is forbidden or nearly so: its Kane energy 2|p|²/m is under 0.01 eV. The first transition at that point whose mean Kane energy is 1 eV or more lies 0.67 eV higher.", "Direct absorption that is under 1 per μm, but can still matter in a thick piece, begins at the least direct gap of 3.54 eV.", "Some polarisation reaches 1 per μm at 3.90 eV, and at 4.04 eV all of them do, a spread of 0.14 eV. By axis, it is first reached at 3.90 eV across c and 4.04 eV along c.", "Up to 11 eV, the mean ε₂, smoothed by 0.1 eV, has peaks of 5.8 at 5.6 eV, 6.2 at 7.3 eV, 5.5 at 8.1 eV and 5.4 at 8.7 eV.", "Spin–orbit coupling, which is left out, narrows the least direct gap by 0.10 eV, and may move the onsets by as much."]}, "run_times": {"this_property": ["HSE06 single point with band energies (12 atoms, 49 k-points, bands at 4 k-points): 29 s on 16 vCPUs (Intel Xeon).", "r²SCAN single point with independent-particle optics (12 atoms, 108 k-points, 111 bands, k·p interpolation between the k-points): 71 s on 4 vCPUs (Intel Xeon).", "r²SCAN single point with independent-particle optics (12 atoms, 108 k-points, 1 k-point for the optics, 37 empty bands): 27 s on 4 vCPUs (Intel Xeon).", "Together these used 14 vCPU-minutes."]}}